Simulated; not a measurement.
{"formula": "Ca5MgTe6", "space_group": "C2/m", "property": "Bader charges", "method": {"name": "r²SCAN+rVV10, with Bader's analysis of the density", "program": "our DFT code", "known_error": "In our tests on over 100 crystals, our DFT code's and VASP's mean charges of an element differed by 0.01 e in the median, and by about 0.3 e at most, in perchlorates, where our DFT code's match a calculation with all the electrons."}, "notes": ["A Bader charge is not an oxidation state: in a salt it's usually smaller, and in an alloy it also counts how the atoms share the space.", "Our own script averages the atoms' charges, and gives any maximum of the density on a bond between two like atoms of a non-metal or metalloid to those atoms.", "The values leave out spin–orbit coupling.", "The remaining notes are on the crystal's structure and ground state.", "The gap in r²SCAN+rVV10 is typically 20 to 30% too narrow, by our tests.", "With spin–orbit coupling a gap in r²SCAN+rVV10 is usually too narrow, so it needn't be nearer the real one than the gap without."], "structure": {"cell": {"a": 7.693, "b": 13.328, "c": 7.691, "beta": 109.49}, "sites": [["Ca", "2a", 0, 0, 0], ["Ca", "4g", 0, 0.3307, 0], ["Ca", "4h", 0, 0.166, 0.5], ["Mg", "2d", 0, 0.5, 0.5], ["Te", "4i", 0.2592, 0, 0.7438], ["Te", "8j", 0.2425, 0.3384, 0.7435]], "relaxed_in": "r²SCAN+rVV10", "starting_structure": "a calculated one from the Alexandria database"}, "values": {"mean_charges_e": {"Ca": 1.47, "Mg": 1.65, "Te": -1.5}, "mean_basin_volumes_Å3": {"Ca": 14.6, "Mg": 7.3, "Te": 48.5}}, "ground_state": {"method": "r²SCAN+rVV10", "program": "our DFT code", "energy_above_hull_meV_per_atom": 21, "magnetic_order": "none"}, "run_times": {"this_property": ["Our DFT code, r²SCAN+rVV10 single point with Bader charges (12 atoms, 5×5×5 k-mesh): 26 s on 16 vCPUs (Intel Xeon)."]}}